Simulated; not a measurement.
{"material": "amorphous Mg₀.₉Al₀.₁O₁.₀₅ on monolayer MoS₂", "family": "amorphous insulators on monolayer channels", "design": {"channel": "MoS2", "host": "Mg", "guest": "Al", "share": 0.1, "nitrogen": 0}, "what": "one periodic stack of amorphous Mg₀.₉Al₀.₁O₁.₀₅ and monolayer MoS₂, with two interfaces", "formula": "Al8Mg67Mo12H8O83S24", "method": "A stack is periodic, with one perfect trigonal prismatic sheet of 12 formula units between the two faces of a film of the insulator. The film was melted and quenched alone by the learned potential PET-MAD, with every mass set to 25 u, and four hydrogens on each face, which extra anions balance (two H₂O in an oxide). Restraints kept it within 21 Å, the anions apart, and each hydrogen on an anion near its face. That potential, with D3's dispersion, laid the sheet on the film and set the stack's height. Then r²SCAN+rVV10 relaxed its atoms for up to about eight steps at Γ, and r²SCAN at one other k-point lined up the sheet and the film's middle by the potentials at their atoms. The insulator's edges are medians over 6 cells of the glass alone, which PET-MAD quenched and r²SCAN relaxed. They are from PBE0 with 1/ε∞ of exact exchange, in one snapshot of PET-MAD's zero-point and 300 K vibrations. The sheet is cut from the 2H crystal, as r²SCAN+rVV10 relaxes that. Its edges are the free sheet's in HSE06, each moved as spin–orbit coupling moves r²SCAN's. The code is our DFT code, but for the crystal, the spin–orbit shifts and the glass's ε∞, which are VASP's.", "check_against_measurements": {"summary": "This method failed its check, against 20 barriers for holes by photoemission on MoS₂ and WS₂ of one or more layers. A change of insulator was 1.31 eV off (root mean square), where 0.5 was allowed and predicting no change gives 1.28. The values were 1.0 eV off, and the worst, one each of TiO₂ and ZnO, 2.5 eV. Three changes of channel on silica were 0.95 eV off, against 0.57. Six conduction edges by internal photoemission were from 0.4 eV too low to 1.4 eV too high. These figures are from before hydrogen was tethered to the anions in the melt. The channel's gap, which the barrier for electrons subtracts, is unchecked, as are the density, the permittivity and the bonds.", "properties": {}}, "caveats": ["The barriers rest on the dipoles of the film's faces, which the potential and the assumed amount of hydrogen set, and the standard errors leave that out. The potential feels no long-range field, and nothing keeps a film unpolarised. So a stack's barriers are for the film's middle, between faces whose own can differ by 2 eV. An insulator that is grown on a sheet may meet it quite differently, and its screening of the sheet's gap isn't included.", "A stack has a gap if r²SCAN gives it over 0.3 eV at its one k-point. The others are averaged in, and the mean is unsound if they are the majority.", "By our own rule, a cell is partly crystallised if its cations' strongest Bragg peak is over half a perfect crystal's. Glassy ones have 0.15 to 0.4 of it, and some lie between.", "The hybrid's gaps of these glasses can miss those of real films by about 2 eV either way. Silica's is 9.9 eV against a measured 8.9 (Afanas'ev and Stesmans, 2000).", "The quick quench leaves defects in some films, such as molecules of water, or silicon with under four anions."], "this_stack": {"electron_barrier_ev": 2.436, "hole_barrier_ev": 1.199, "r2scan_gap_at_one_k_point_ev": 1.605}, "mean_of_all_stacks": {"electron_barrier_ev": 2.899, "hole_barrier_ev": 0.736, "percent_with_a_gap": 100.0}, "partly_crystallised": false, "strongest_bragg_peak_of_the_cations": 0.253, "closest_pair_across_without_hydrogen": {"atoms": "S–O", "angstrom": 2.85}, "hydrogens_on_no_anion": 0, "oxygens_with_two_or_more_hydrogens": 0, "quench_ps": 15.0, "structure_from_learned_potential": {"lattice_angstrom": [[11.0, 0.0, 0.0], [-5.5, 9.526, 0.0], [0.0, 0.0, 26.773]], "sites_fractional": [["Mo", 0.1467, 0.6574, 0.0567], ["S", 0.8133, 0.3232, 0.9985], ["S", 0.813, 0.3249, 0.1148], ["Mo", 0.3134, 0.9913, 0.0571], ["S", 0.9805, 0.6587, 0.9983], ["S", 0.9805, 0.6586, 0.1134], ["Mo", 0.1479, 0.1573, 0.0576], ["S", 0.8143, 0.8264, 0.9985], ["S", 0.8123, 0.8217, 0.1151], ["Mo", 0.3133, 0.4914, 0.0567], ["S", 0.979, 0.1552, 0.0008], ["S", 0.9809, 0.1585, 0.1158], ["Mo", 0.48, 0.8245, 0.0572], ["S", 0.1461, 0.4908, 0.9987], ["S", 0.1466, 0.4915, 0.1148], ["Mo", 0.4801, 0.3244, 0.0558], ["S", 0.1474, 0.9918, 0.9989], ["S", 0.147, 0.9907, 0.1153], ["Mo", 0.6468, 0.658, 0.0559], ["S", 0.3124, 0.3239, 0.9986], ["S", 0.3155, 0.3259, 0.1148], ["Mo", 0.8129, 0.9893, 0.0582], ["S", 0.4795, 0.6582, 0.9984], ["S", 0.4807, 0.6575, 0.1148], ["Mo", 0.6469, 0.158, 0.0571], ["S", 0.3118, 0.8242, 0.9995], ["S", 0.3132, 0.8244, 0.1151], ["Mo", 0.8119, 0.4905, 0.0559], ["S", 0.4804, 0.1568, 0.9985], ["S", 0.4808, 0.1597, 0.1146], ["Mo", 0.9801, 0.8256, 0.0565], ["S", 0.6463, 0.4913, 0.9975], ["S", 0.644, 0.4913, 0.1131], ["Mo", 0.9797, 0.3246, 0.0572], ["S", 0.6496, 0.9924, 0.0002], ["S", 0.6462, 0.9914, 0.1157], ["O", 0.248, 0.3083, 0.6268], ["Mg", 0.7045, 0.7417, 0.6882], ["O", 0.3504, 0.0949, 0.2767], ["Mg", 0.7301, 0.1877, 0.441], ["Mg", 0.8356, 0.5516, 0.7178], ["Mg", 0.0204, 0.2295, 0.742], ["O", 0.2117, 0.8555, 0.5495], ["Mg", 0.7087, 0.4046, 0.8287], ["O", 0.9677, 0.1224, 0.5664], ["Mg", 0.9965, 0.4918, 0.3263], ["O", 0.003, 0.4666, 0.569], ["Mg", 0.9246, 0.9402, 0.3018], ["O", 0.0762, 0.2657, 0.8932], ["O", 0.2214, 0.3015, 0.4066], ["Mg", 0.0933, 0.3391, 0.2594], ["O", 0.3417, 0.9847, 0.8255], ["Mg", 0.3758, 0.1737, 0.8438], ["O", 0.8218, 0.153, 0.7305], ["O", 0.4657, 0.418, 0.5591], ["Mg", 0.8688, 0.1541, 0.3237], ["O", 0.2149, 0.1292, 0.5315], ["O", 0.1237, 0.1583, 0.7108], ["O", 0.6461, 0.5839, 0.3696], ["O", 0.8055, 0.1143, 0.8487], ["Mg", 0.491, 0.7373, 0.7565], ["O", 0.1672, 0.1091, 0.8428], ["O", 0.4596, 0.1072, 0.7103], ["Mg", 0.6843, 0.3755, 0.3819], ["O", 0.2998, 0.0975, 0.4379], ["Mg", 0.3967, 0.7663, 0.6691], ["Mg", 0.7166, 0.7576, 0.5545], ["Mg", 0.1777, 0.5366, 0.7644], ["O", 0.3506, 0.5279, 0.7503], ["Mg", 0.6222, 0.9651, 0.3725], ["O", 0.3049, 0.6224, 0.6174], ["O", 0.6995, 0.5711, 0.8472], ["O", 0.6144, 0.8138, 0.4274], ["O", 0.8811, 0.7404, 0.7122], ["Mg", 0.3175, 0.4703, 0.5847], ["O", 0.9214, 0.8162, 0.4232], ["O", 0.7477, 0.9196, 0.3297], ["Mg", 0.083, 0.5322, 0.64], ["Al", 0.0327, 0.0469, 0.523], ["Mg", 0.865, 0.4267, 0.5064], ["Mg", 0.0706, 0.1223, 0.6347], ["O", 0.3123, 0.3675, 0.2999], ["Mg", 0.0303, 0.5587, 0.4249], ["O", 0.0137, 0.3987, 0.4627], ["O", 0.7848, 0.5005, 0.2046], ["Mg", 0.6108, 0.7165, 0.327], ["O", 0.0903, 0.4066, 0.6991], ["O", 0.6989, 0.3779, 0.7528], ["Mg", 0.1034, 0.0051, 0.4119], ["Mg", 0.3201, 0.0278, 0.5106], ["Mg", 0.118, 0.7535, 0.7191], ["O", 0.4032, 0.6447, 0.328], ["Al", 0.3071, 0.7205, 0.3531], ["O", 0.8842, 0.4636, 0.6648], ["Mg", 0.5923, 0.622, 0.4341], ["Mg", 0.8896, 0.3583, 0.7218], ["O", 0.7124, 0.6446, 0.4933], ["Mg", 0.75, 0.0242, 0.6726], ["O", 0.429, 0.341, 0.7212], ["Mg", 0.4001, 0.9544, 0.7583], ["Mg", 0.7611, 0.0583, 0.5621], ["O", 0.2134, 0.0389, 0.6342], ["O", 0.014, 0.1366, 0.2781], ["O", 0.538, 0.9095, 0.7981], ["Mg", 0.3485, 0.8158, 0.8477], ["Mg", 0.607, 0.0516, 0.8608], ["Mg", 0.5077, 0.8511, 0.4782], ["Al", 0.8978, 0.7374, 0.4838], ["Mg", 0.2329, 0.5255, 0.4684], ["Mg", 0.1279, 0.6598, 0.5346], ["O", 0.6707, 0.3881, 0.2958], ["Al", 0.0166, 0.6086, 0.8221], ["O", 0.8881, 0.9498, 0.6603], ["O", 0.4618, 0.4143, 0.4542], ["Mg", 0.3938, 0.5481, 0.2605], ["O", 0.396, 0.9059, 0.626], ["O", 0.8253, 0.1086, 0.4011], ["O", 0.3033, 0.7563, 0.7312], ["O", 0.8898, 0.5251, 0.3764], ["O", 0.4647, 0.2697, 0.3635], ["O", 0.3221, 0.7029, 0.5055], ["O", 0.2145, 0.4049, 0.5227], ["O", 0.5162, 0.0357, 0.4726], ["Mg", 0.8039, 0.7324, 0.8009], ["O", 0.5772, 0.2258, 0.8672], ["O", 0.0843, 0.3368, 0.8012], ["O", 0.0349, 0.3421, 0.3459], ["Al", 0.232, 0.8957, 0.613], ["O", 0.6204, 0.6425, 0.7578], ["O", 0.7176, 0.1349, 0.6213], ["Mg", 0.3423, 0.215, 0.593], ["Mg", 0.2116, 0.1631, 0.3003], ["O", 0.7017, 0.1524, 0.2727], ["O", 0.7938, 0.2071, 0.5155], ["O", 0.9805, 0.6347, 0.4848], ["O", 0.22, 0.5955, 0.402], ["Mg", 0.9279, 0.7818, 0.6382], ["Mg", 0.0218, 0.2506, 0.418], ["O", 0.6899, 0.344, 0.458], ["O", 0.9301, 0.8608, 0.5333], ["O", 0.6112, 0.8612, 0.5463], ["Mg", 0.1391, 0.6157, 0.2385], ["O", 0.8928, 0.4491, 0.8487], ["Mg", 0.0122, 0.3096, 0.5327], ["O", 0.9727, 0.4306, 0.258], ["Mg", 0.628, 0.4683, 0.603], ["Mg", 0.244, 0.4427, 0.3552], ["O", 0.1463, 0.7957, 0.2268], ["O", 0.718, 0.4043, 0.5543], ["Mg", 0.7446, 0.0133, 0.7843], ["O", 0.0014, 0.5668, 0.7552], ["Al", 0.5581, 0.2913, 0.7108], ["Mg", 0.6118, 0.1997, 0.5221], ["O", 0.9853, 0.749, 0.8246], ["O", 0.5852, 0.5978, 0.2689], ["O", 0.0945, 0.7451, 0.6438], ["O", 0.4174, 0.3703, 0.824], ["Mg", 0.7989, 0.3457, 0.6089], ["Mg", 0.3178, 0.32, 0.5058], ["Mg", 0.518, 0.429, 0.3151], ["O", 0.1065, 0.9887, 0.3396], ["O", 0.1634, 0.9379, 0.7423], ["O", 0.9023, 0.7505, 0.2969], ["Mg", 0.4428, 0.0598, 0.4073], ["O", 0.2332, 0.5133, 0.2267], ["O", 0.8795, 0.9422, 0.7907], ["O", 0.5949, 0.3168, 0.6472], ["O", 0.454, 0.1347, 0.5652], ["Mg", 0.754, 0.5915, 0.2594], ["Mg", 0.1188, 0.84, 0.2964], ["O", 0.1895, 0.6426, 0.8306], ["O", 0.7233, 0.6688, 0.619], ["Mg", 0.9876, 0.9504, 0.7277], ["O", 0.1626, 0.6889, 0.3143], ["Mg", 0.4093, 0.7887, 0.5707], ["O", 0.4152, 0.8936, 0.3709], ["Mg", 0.2737, 0.11, 0.705], ["O", 0.4829, 0.893, 0.9002], ["Mg", 0.2212, 0.3127, 0.8398], ["Mg", 0.7794, 0.3508, 0.2442], ["O", 0.591, 0.835, 0.6929], ["Mg", 0.822, 0.9375, 0.4242], ["Mg", 0.9692, 0.0727, 0.8508], ["Mg", 0.5446, 0.1801, 0.3096], ["Mg", 0.6121, 0.441, 0.5019], ["Mg", 0.8537, 0.6792, 0.3656], ["Al", 0.4698, 0.4721, 0.7685], ["O", 0.6305, 0.1628, 0.3737], ["Mg", 0.526, 0.1084, 0.6322], ["Mg", 0.9519, 0.3153, 0.8552], ["Mg", 0.2594, 0.3755, 0.6942], ["Mg", 0.1429, 0.9334, 0.815], ["Al", 0.3639, 0.2733, 0.4121], ["O", 0.0035, 0.0736, 0.4597], ["H", 0.6794, 0.0752, 0.2506], ["H", 0.3447, 0.0604, 0.2433], ["H", 0.1294, 0.828, 0.1958], ["H", 0.8519, 0.5471, 0.1786], ["H", 0.5957, 0.2559, 0.9017], ["H", 0.082, 0.2551, 0.9285], ["H", 0.4771, 0.8707, 0.9348], ["H", 0.6021, 0.5386, 0.8543]]}, "structure_after_r2scan": {"lattice_angstrom": [[11.0, 0.0, 0.0], [-5.5, 9.526, 0.0], [0.0, 0.0, 26.773]], "sites_fractional": [["Mo", 0.129, 0.6346, 0.0561], ["S", 0.7942, 0.3004, 0.9982], ["S", 0.7949, 0.3031, 0.1151], ["Mo", 0.2947, 0.9674, 0.0566], ["S", 0.9618, 0.6355, 0.9976], ["S", 0.963, 0.6355, 0.1129], ["Mo", 0.1286, 0.1352, 0.0574], ["S", 0.7945, 0.8028, 0.9986], ["S", 0.7945, 0.7986, 0.1157], ["Mo", 0.294, 0.4682, 0.0568], ["S", 0.9596, 0.1323, 0.0001], ["S", 0.9627, 0.1365, 0.1162], ["Mo", 0.4615, 0.8015, 0.0573], ["S", 0.1277, 0.4677, 0.998], ["S", 0.1279, 0.4684, 0.1151], ["Mo", 0.4611, 0.3016, 0.0563], ["S", 0.1287, 0.9693, 0.9984], ["S", 0.1282, 0.9677, 0.1151], ["Mo", 0.6276, 0.6342, 0.0564], ["S", 0.2939, 0.3013, 0.9984], ["S", 0.2958, 0.3027, 0.1154], ["Mo", 0.7951, 0.9673, 0.0586], ["S", 0.4608, 0.6353, 0.9984], ["S", 0.4611, 0.6338, 0.1153], ["Mo", 0.6283, 0.1349, 0.0573], ["S", 0.2955, 0.8014, 0.9984], ["S", 0.2945, 0.8005, 0.1152], ["Mo", 0.7937, 0.4681, 0.0559], ["S", 0.4619, 0.1341, 0.9984], ["S", 0.4607, 0.1351, 0.1152], ["Mo", 0.9616, 0.8022, 0.0563], ["S", 0.6271, 0.4679, 0.9974], ["S", 0.6268, 0.4674, 0.1142], ["Mo", 0.9614, 0.3019, 0.0569], ["S", 0.6313, 0.9689, 0.0004], ["S", 0.6275, 0.9681, 0.1163], ["O", 0.2529, 0.3129, 0.6275], ["Mg", 0.7135, 0.7506, 0.6886], ["O", 0.3528, 0.1017, 0.2758], ["Mg", 0.7356, 0.1931, 0.4405], ["Mg", 0.8366, 0.5538, 0.7178], ["Mg", 0.0223, 0.2306, 0.7417], ["O", 0.2177, 0.8595, 0.5504], ["Mg", 0.7143, 0.4154, 0.83], ["O", 0.9726, 0.1269, 0.5672], ["Mg", 0.9984, 0.4983, 0.3248], ["O", 0.0074, 0.4711, 0.569], ["Mg", 0.9257, 0.9454, 0.2999], ["O", 0.081, 0.2735, 0.895], ["O", 0.2203, 0.2964, 0.4018], ["Mg", 0.0986, 0.3469, 0.26], ["O", 0.352, 0.9923, 0.8282], ["Mg", 0.3835, 0.183, 0.8443], ["O", 0.8235, 0.1567, 0.7313], ["O", 0.4694, 0.4225, 0.5586], ["Mg", 0.8701, 0.1573, 0.3224], ["O", 0.2193, 0.1324, 0.5321], ["O", 0.128, 0.1608, 0.7114], ["O", 0.649, 0.5915, 0.3678], ["O", 0.8028, 0.1178, 0.8499], ["Mg", 0.4946, 0.7396, 0.757], ["O", 0.1763, 0.1185, 0.844], ["O", 0.4652, 0.1117, 0.7117], ["Mg", 0.6876, 0.3813, 0.3815], ["O", 0.3049, 0.1035, 0.4376], ["Mg", 0.3998, 0.7705, 0.6697], ["Mg", 0.7203, 0.7609, 0.5545], ["Mg", 0.182, 0.5432, 0.7643], ["O", 0.3539, 0.5301, 0.7533], ["Mg", 0.6265, 0.9692, 0.3714], ["O", 0.309, 0.6271, 0.6177], ["O", 0.7064, 0.5824, 0.8504], ["O", 0.6191, 0.8203, 0.4268], ["O", 0.8919, 0.7461, 0.7129], ["Mg", 0.3201, 0.4739, 0.5846], ["O", 0.9256, 0.8236, 0.4232], ["O", 0.7462, 0.9265, 0.3245], ["Mg", 0.0882, 0.5372, 0.6402], ["Al", 0.0374, 0.0517, 0.5237], ["Mg", 0.8688, 0.4317, 0.5065], ["Mg", 0.0748, 0.1262, 0.635], ["O", 0.3114, 0.3735, 0.297], ["Mg", 0.0321, 0.5634, 0.4244], ["O", 0.0167, 0.4034, 0.4615], ["O", 0.7849, 0.504, 0.2029], ["Mg", 0.6135, 0.7229, 0.3242], ["O", 0.0957, 0.4106, 0.7011], ["O", 0.7002, 0.3843, 0.7547], ["Mg", 0.108, 0.0157, 0.4114], ["Mg", 0.325, 0.0314, 0.5113], ["Mg", 0.1163, 0.7561, 0.7201], ["O", 0.4048, 0.6498, 0.3259], ["Al", 0.3107, 0.7257, 0.3525], ["O", 0.8897, 0.4676, 0.6658], ["Mg", 0.595, 0.6272, 0.4328], ["Mg", 0.8953, 0.3631, 0.7229], ["O", 0.7158, 0.65, 0.4921], ["Mg", 0.7533, 0.0288, 0.6733], ["O", 0.4308, 0.3429, 0.723], ["Mg", 0.3947, 0.955, 0.7584], ["Mg", 0.7659, 0.0632, 0.5625], ["O", 0.2181, 0.0425, 0.6351], ["O", 0.0169, 0.1417, 0.2761], ["O", 0.5382, 0.9081, 0.7995], ["Mg", 0.3533, 0.8179, 0.848], ["Mg", 0.6019, 0.0575, 0.8593], ["Mg", 0.5117, 0.856, 0.478], ["Al", 0.9014, 0.7426, 0.4834], ["Mg", 0.2368, 0.5318, 0.4684], ["Mg", 0.1316, 0.6645, 0.5348], ["O", 0.6736, 0.3937, 0.2951], ["Al", 0.0214, 0.6126, 0.8239], ["O", 0.8913, 0.9535, 0.6616], ["O", 0.4625, 0.4196, 0.453], ["Mg", 0.3955, 0.5537, 0.2585], ["O", 0.4015, 0.9114, 0.6269], ["O", 0.8299, 0.1113, 0.3997], ["O", 0.3031, 0.7561, 0.7319], ["O", 0.8933, 0.5325, 0.3753], ["O", 0.4673, 0.2764, 0.362], ["O", 0.3266, 0.7076, 0.5054], ["O", 0.2175, 0.4084, 0.5218], ["O", 0.5202, 0.04, 0.4727], ["Mg", 0.8117, 0.7392, 0.8022], ["O", 0.5824, 0.2351, 0.8681], ["O", 0.0793, 0.3265, 0.8033], ["O", 0.0377, 0.3482, 0.3427], ["Al", 0.2371, 0.8998, 0.6138], ["O", 0.6278, 0.6464, 0.758], ["O", 0.7227, 0.1401, 0.6217], ["Mg", 0.3468, 0.2193, 0.5934], ["Mg", 0.2131, 0.169, 0.3001], ["O", 0.7045, 0.1591, 0.271], ["O", 0.7985, 0.2111, 0.5151], ["O", 0.9841, 0.6401, 0.4846], ["O", 0.2229, 0.5987, 0.4008], ["Mg", 0.934, 0.7856, 0.6378], ["Mg", 0.0253, 0.2557, 0.4171], ["O", 0.6936, 0.3493, 0.4575], ["O", 0.9335, 0.8653, 0.5329], ["O", 0.6165, 0.866, 0.5461], ["Mg", 0.1454, 0.6244, 0.2382], ["O", 0.8962, 0.4558, 0.8519], ["Mg", 0.0156, 0.3131, 0.5322], ["O", 0.9769, 0.441, 0.2556], ["Mg", 0.6309, 0.4719, 0.6032], ["Mg", 0.2465, 0.447, 0.3541], ["O", 0.1477, 0.8017, 0.2254], ["O", 0.7221, 0.4094, 0.5544], ["Mg", 0.7456, 0.0162, 0.7851], ["O", 0.0022, 0.5686, 0.7573], ["Al", 0.5614, 0.2955, 0.7121], ["Mg", 0.6164, 0.2042, 0.5221], ["O", 0.993, 0.755, 0.8264], ["O", 0.5867, 0.6013, 0.2664], ["O", 0.1001, 0.749, 0.6444], ["O", 0.4272, 0.3805, 0.826], ["Mg", 0.8045, 0.3516, 0.6092], ["Mg", 0.3212, 0.323, 0.5058], ["Mg", 0.5186, 0.434, 0.3139], ["O", 0.107, 0.9932, 0.3388], ["O", 0.1746, 0.9436, 0.7447], ["O", 0.9043, 0.7552, 0.2958], ["Mg", 0.4472, 0.0633, 0.4075], ["O", 0.2372, 0.5208, 0.2225], ["O", 0.8854, 0.9491, 0.7906], ["O", 0.599, 0.3228, 0.6486], ["O", 0.4595, 0.1399, 0.5656], ["Mg", 0.7556, 0.594, 0.2597], ["Mg", 0.1209, 0.8455, 0.2959], ["O", 0.1934, 0.6431, 0.8322], ["O", 0.7287, 0.6732, 0.6193], ["Mg", 0.9952, 0.955, 0.7283], ["O", 0.1668, 0.6948, 0.313], ["Mg", 0.4134, 0.7944, 0.5708], ["O", 0.4191, 0.8986, 0.3699], ["Mg", 0.2794, 0.1153, 0.7057], ["O", 0.4788, 0.9034, 0.9042], ["Mg", 0.2293, 0.3228, 0.8407], ["Mg", 0.7813, 0.3553, 0.2443], ["O", 0.5944, 0.8385, 0.694], ["Mg", 0.8263, 0.9444, 0.4283], ["Mg", 0.9792, 0.0897, 0.8468], ["Mg", 0.546, 0.1846, 0.3094], ["Mg", 0.6154, 0.4461, 0.5014], ["Mg", 0.8571, 0.687, 0.3653], ["Al", 0.4765, 0.4772, 0.7693], ["O", 0.6343, 0.1682, 0.3732], ["Mg", 0.5312, 0.1141, 0.6326], ["Mg", 0.9511, 0.3185, 0.8567], ["Mg", 0.2637, 0.3782, 0.6953], ["Mg", 0.1505, 0.9401, 0.8175], ["Al", 0.3672, 0.2776, 0.4111], ["O", 0.0084, 0.0823, 0.4609], ["H", 0.6827, 0.0786, 0.2506], ["H", 0.3467, 0.0666, 0.2424], ["H", 0.1271, 0.8363, 0.1957], ["H", 0.8714, 0.5556, 0.1849], ["H", 0.607, 0.2687, 0.9021], ["H", 0.087, 0.2558, 0.9297], ["H", 0.5196, 0.8568, 0.9219], ["H", 0.6072, 0.5465, 0.855]]}, "definitions": "The barrier for holes is the channel's valence edge less the insulator's, and that for electrons is the insulator's conduction edge less the channel's. By our own rule, the glass's valence edge passes over one filled level for every 20 anions, which in oxides usually puts it 0.2 to 0.7 eV under the highest, and with nitrogen can put it further. Its conduction edge passes over up to as many empty levels that are spread over fewer than ten atoms.", "run_times": ["r²SCAN and HSE06 on the channel in our DFT code, 2 runs (3 to 12 atoms): 8 to 30 s each on 16 vCPUs (AMD EPYC, Intel Xeon).", "melt, quench and vibrations of the glass with PET-MAD, 6 runs (131 atoms): 1,140 to 2,102 s each on 4 vCPUs (AMD EPYC, Intel Xeon).", "r²SCAN relaxation of the glass in our DFT code, 6 runs (131 atoms): 103 to 447 s each on 16 vCPUs (AMD EPYC, Intel Xeon).", "levels of the glass in our DFT code, once with HSE06 and twice with dielectric-dependent PBE0, 6 runs (131 atoms): 285 to 595 s each on 16 vCPUs (AMD EPYC).", "melt and quench of the film with PET-MAD, 16 runs (166 atoms): 1,147 to 3,192 s each on 4 vCPUs (AMD EPYC, Intel Xeon).", "relaxation of the sheet on the film with PET-MAD and D3, 16 runs (202 atoms): 374 to 704 s each on 4 vCPUs (AMD EPYC, Intel Xeon).", "r²SCAN+rVV10 relaxation of the stack in our DFT code, 16 runs (202 atoms): 73 to 170 s each on 16 vCPUs (AMD EPYC, Intel Xeon)."]}